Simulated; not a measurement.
{"series": "the step X–Y + H₂ → X–H + H–Y (X and Y are the bond's own atoms), at the bonds of one interface in a stack of amorphous Al₂O₃ on bixbyite In₂O₃(001), at interface 2, bixbyite In₂O₃(001) over amorphous Al₂O₃", "what_changes": "the bond", "about": "These values are gathered from the members' own records, and the series may have further members that aren't given here. A pair of members is compared in the methods that have both. The methods disagree on it if two put it in opposite orders, each by more than any stated margin, and it's otherwise too close to tell if one is within that margin. Signs are counted likewise. A percentage is null where the mean size is within the margin. Agreement between methods doesn't show that they're right.", "quantities": [{"quantity": "the barrier from the start, in eV", "methods_and_checks": ["Plane-wave PAW DFT, with waves that fade out about a cutoff of 510 eV and end at 561, the one k-point (¼, ¼, ¼) and 0.01 eV of Gaussian smearing. A learned potential proposed each route, and r²SCAN and HSE06 each relaxed its ends and its elastic band, unless a member's note says otherwise. The other hybrids are single points on HSE06's path, and the other functionals on r²SCAN's. Each member has its own lowest route, so the partner atoms can differ, as well as what the series changes. A route has a start and an end. Each is this route's own local minimum, with the reactants or the products side by side, and their lowest form can lie well under it. Against 10 measured activation energies of H₂'s reaction with dangling bonds and of the H's loss, with zero-point terms, HSE06 was 0.35 eV off on average (16% of their size). That missed our marks, but beat predicting no change between like cases. The others' mean misses were: HISS 0.36 eV (17%), r²SCAN 0.39 eV (18%). At the Si and Ge of a channel, its barriers counted from H₂ in the gas were on average 0.33 eV too low (21%), and its energies to free an H atom 0.48 eV too high (18%). Some of the measured barriers count from H₂ dissolved in the oxide, which could move that first error by 0.1 eV (6%) either way. Those are all in Si, SiGe, SiC or SiO₂, and no other material's, passivant's or step's energy was checked. On amorphous Al₂O₃ on bixbyite In₂O₃(001): The disorder of so small a cell leaves a built-in field of about 0.5 V/nm in the film, in HSE06, which shifts its levels with depth."], "members": [{"member": "one of the stack's own Al–O bonds, at Al123–O179, 2.0 Å into the amorphous Al₂O₃ from interface 2, bixbyite In₂O₃(001) over amorphous Al₂O₃", "note": "In HSE06 and r²SCAN an atom over 5 Å away moves by over 0.4 Å between the ends, so the energies may include a change in the stack itself. In r²SCAN the program warned that an end may lie above its minimum, which would make the barrier from it too low. In r²SCAN the path dips at least 0.05 eV under its start on that side of the top, so the barrier from that dip is higher.", "HSE06": 0.32, "HISS": 0.45, "r²SCAN": 0.3, "r²SCAN+rVV10": 0.3, "RPBE": 0.23}, {"member": "one of the stack's own In–O bonds, at In2–O173, 0.6 Å into the bixbyite In₂O₃ from interface 2, bixbyite In₂O₃(001) over amorphous Al₂O₃", "note": "In r²SCAN the end lies under 0.03 eV below the top, and so is hardly a minimum.", "HSE06": 1.31, "HISS": 1.38, "r²SCAN": 1.37, "r²SCAN+rVV10": 1.37, "RPBE": 1.42}], "agreement": {"margin": 0.05, "all methods": {"on_each_member's_sign": {"agree": 2, "disagree": 0}, "on_each_pair's_order": {"agree": 1, "disagree": 0}}, "HISS against HSE06": {"on_each_member's_sign": {"agree": 2, "disagree": 0}, "on_each_pair's_order": {"agree": 1, "disagree": 0}, "mean_difference": 0.1, "mean_absolute_difference_as_percent_of_the_mean_size": 12.3, "mean_absolute_difference_in_changes_between_members_as_percent_of_their_mean_size": 6.1}, "r²SCAN against HSE06": {"on_each_member's_sign": {"agree": 2, "disagree": 0}, "on_each_pair's_order": {"agree": 1, "disagree": 0}, "mean_difference": 0.02, "mean_absolute_difference_as_percent_of_the_mean_size": 4.9, "mean_absolute_difference_in_changes_between_members_as_percent_of_their_mean_size": 8.1}, "r²SCAN+rVV10 against HSE06": {"on_each_member's_sign": {"agree": 2, "disagree": 0}, "on_each_pair's_order": {"agree": 1, "disagree": 0}, "mean_difference": 0.02, "mean_absolute_difference_as_percent_of_the_mean_size": 4.9, "mean_absolute_difference_in_changes_between_members_as_percent_of_their_mean_size": 8.1}, "RPBE against HSE06": {"on_each_member's_sign": {"agree": 2, "disagree": 0}, "on_each_pair's_order": {"agree": 1, "disagree": 0}, "mean_difference": 0.01, "mean_absolute_difference_as_percent_of_the_mean_size": 12.3, "mean_absolute_difference_in_changes_between_members_as_percent_of_their_mean_size": 20.2}}}, {"quantity": "the reverse barrier, in eV", "methods_and_checks": ["Plane-wave PAW DFT, with waves that fade out about a cutoff of 510 eV and end at 561, the one k-point (¼, ¼, ¼) and 0.01 eV of Gaussian smearing. A learned potential proposed each route, and r²SCAN and HSE06 each relaxed its ends and its elastic band, unless a member's note says otherwise. The other hybrids are single points on HSE06's path, and the other functionals on r²SCAN's. Each member has its own lowest route, so the partner atoms can differ, as well as what the series changes. A route has a start and an end. Each is this route's own local minimum, with the reactants or the products side by side, and their lowest form can lie well under it. Against 10 measured activation energies of H₂'s reaction with dangling bonds and of the H's loss, with zero-point terms, HSE06 was 0.35 eV off on average (16% of their size). That missed our marks, but beat predicting no change between like cases. The others' mean misses were: HISS 0.36 eV (17%), r²SCAN 0.39 eV (18%). At the Si and Ge of a channel, its barriers counted from H₂ in the gas were on average 0.33 eV too low (21%), and its energies to free an H atom 0.48 eV too high (18%). Some of the measured barriers count from H₂ dissolved in the oxide, which could move that first error by 0.1 eV (6%) either way. Those are all in Si, SiGe, SiC or SiO₂, and no other material's, passivant's or step's energy was checked. On amorphous Al₂O₃ on bixbyite In₂O₃(001): The disorder of so small a cell leaves a built-in field of about 0.5 V/nm in the film, in HSE06, which shifts its levels with depth."], "members": [{"member": "one of the stack's own Al–O bonds, at Al123–O179, 2.0 Å into the amorphous Al₂O₃ from interface 2, bixbyite In₂O₃(001) over amorphous Al₂O₃", "note": "In HSE06 and r²SCAN an atom over 5 Å away moves by over 0.4 Å between the ends, so the energies may include a change in the stack itself. In r²SCAN the program warned that an end may lie above its minimum, which would make the barrier from it too low. In r²SCAN the path dips at least 0.05 eV under its start on that side of the top, so the barrier from that dip is higher.", "HSE06": 0.61, "HISS": 0.69, "r²SCAN": 0.58, "r²SCAN+rVV10": 0.56, "RPBE": 0.48}, {"member": "one of the stack's own In–O bonds, at In2–O173, 0.6 Å into the bixbyite In₂O₃ from interface 2, bixbyite In₂O₃(001) over amorphous Al₂O₃", "note": "In r²SCAN the end lies under 0.03 eV below the top, and so is hardly a minimum.", "HSE06": 0.08, "HISS": 0.12, "r²SCAN": 0.02, "r²SCAN+rVV10": 0.02, "RPBE": 0.0}], "agreement": {"margin": 0.05, "all methods": {"on_each_member's_sign": {"agree": 1, "disagree": 0, "too_close_to_tell": 1}, "on_each_pair's_order": {"agree": 1, "disagree": 0}}, "HISS against HSE06": {"on_each_member's_sign": {"agree": 2, "disagree": 0}, "on_each_pair's_order": {"agree": 1, "disagree": 0}, "mean_difference": 0.06, "mean_absolute_difference_as_percent_of_the_mean_size": 17.4, "mean_absolute_difference_in_changes_between_members_as_percent_of_their_mean_size": 7.5}, "r²SCAN against HSE06": {"on_each_member's_sign": {"agree": 1, "disagree": 0, "too_close_to_tell": 1}, "on_each_pair's_order": {"agree": 1, "disagree": 0}, "mean_difference": -0.045, "mean_absolute_difference_as_percent_of_the_mean_size": 13.0, "mean_absolute_difference_in_changes_between_members_as_percent_of_their_mean_size": 5.7}, "r²SCAN+rVV10 against HSE06": {"on_each_member's_sign": {"agree": 1, "disagree": 0, "too_close_to_tell": 1}, "on_each_pair's_order": {"agree": 1, "disagree": 0}, "mean_difference": -0.055, "mean_absolute_difference_as_percent_of_the_mean_size": 15.9, "mean_absolute_difference_in_changes_between_members_as_percent_of_their_mean_size": 1.9}, "RPBE against HSE06": {"on_each_member's_sign": {"agree": 1, "disagree": 0, "too_close_to_tell": 1}, "on_each_pair's_order": {"agree": 1, "disagree": 0}, "mean_difference": -0.105, "mean_absolute_difference_as_percent_of_the_mean_size": 30.4, "mean_absolute_difference_in_changes_between_members_as_percent_of_their_mean_size": 9.4}}}, {"quantity": "the reaction energy, in eV", "methods_and_checks": ["Plane-wave PAW DFT, with waves that fade out about a cutoff of 510 eV and end at 561, the one k-point (¼, ¼, ¼) and 0.01 eV of Gaussian smearing. A learned potential proposed each route, and r²SCAN and HSE06 each relaxed its ends and its elastic band, unless a member's note says otherwise. The other hybrids are single points on HSE06's path, and the other functionals on r²SCAN's. Each member has its own lowest route, so the partner atoms can differ, as well as what the series changes. A route has a start and an end. Each is this route's own local minimum, with the reactants or the products side by side, and their lowest form can lie well under it. Against 10 measured activation energies of H₂'s reaction with dangling bonds and of the H's loss, with zero-point terms, HSE06 was 0.35 eV off on average (16% of their size). That missed our marks, but beat predicting no change between like cases. The others' mean misses were: HISS 0.36 eV (17%), r²SCAN 0.39 eV (18%). At the Si and Ge of a channel, its barriers counted from H₂ in the gas were on average 0.33 eV too low (21%), and its energies to free an H atom 0.48 eV too high (18%). Some of the measured barriers count from H₂ dissolved in the oxide, which could move that first error by 0.1 eV (6%) either way. Those are all in Si, SiGe, SiC or SiO₂, and no other material's, passivant's or step's energy was checked. On amorphous Al₂O₃ on bixbyite In₂O₃(001): The disorder of so small a cell leaves a built-in field of about 0.5 V/nm in the film, in HSE06, which shifts its levels with depth."], "members": [{"member": "one of the stack's own Al–O bonds, at Al123–O179, 2.0 Å into the amorphous Al₂O₃ from interface 2, bixbyite In₂O₃(001) over amorphous Al₂O₃", "note": "In HSE06 and r²SCAN an atom over 5 Å away moves by over 0.4 Å between the ends, so the energies may include a change in the stack itself. In r²SCAN the program warned that an end may lie above its minimum, which would make the barrier from it too low. In r²SCAN the path dips at least 0.05 eV under its start on that side of the top, so the barrier from that dip is higher.", "HSE06": -0.28, "HISS": -0.24, "r²SCAN": -0.27, "r²SCAN+rVV10": -0.27, "RPBE": -0.25}, {"member": "one of the stack's own In–O bonds, at In2–O173, 0.6 Å into the bixbyite In₂O₃ from interface 2, bixbyite In₂O₃(001) over amorphous Al₂O₃", "note": "In r²SCAN the end lies under 0.03 eV below the top, and so is hardly a minimum.", "HSE06": 1.23, "HISS": 1.26, "r²SCAN": 1.34, "r²SCAN+rVV10": 1.35, "RPBE": 1.42}], "agreement": {"margin": 0.05, "all methods": {"on_each_member's_sign": {"agree": 2, "disagree": 0}, "on_each_pair's_order": {"agree": 1, "disagree": 0}}, "HISS against HSE06": {"on_each_member's_sign": {"agree": 2, "disagree": 0}, "on_each_pair's_order": {"agree": 1, "disagree": 0}, "mean_difference": 0.035, "mean_absolute_difference_as_percent_of_the_mean_size": 4.6, "mean_absolute_difference_in_changes_between_members_as_percent_of_their_mean_size": 0.7}, "r²SCAN against HSE06": {"on_each_member's_sign": {"agree": 2, "disagree": 0}, "on_each_pair's_order": {"agree": 1, "disagree": 0}, "mean_difference": 0.06, "mean_absolute_difference_as_percent_of_the_mean_size": 7.9, "mean_absolute_difference_in_changes_between_members_as_percent_of_their_mean_size": 6.6}, "r²SCAN+rVV10 against HSE06": {"on_each_member's_sign": {"agree": 2, "disagree": 0}, "on_each_pair's_order": {"agree": 1, "disagree": 0}, "mean_difference": 0.065, "mean_absolute_difference_as_percent_of_the_mean_size": 8.6, "mean_absolute_difference_in_changes_between_members_as_percent_of_their_mean_size": 7.3}, "RPBE against HSE06": {"on_each_member's_sign": {"agree": 2, "disagree": 0}, "on_each_pair's_order": {"agree": 1, "disagree": 0}, "mean_difference": 0.11, "mean_absolute_difference_as_percent_of_the_mean_size": 14.6, "mean_absolute_difference_in_changes_between_members_as_percent_of_their_mean_size": 10.6}}}, {"quantity": "the top's height over the separated reactants, with the site neutral, any molecule in the gas and any carrier at the band edge of bixbyite In₂O₃, in eV", "methods_and_checks": ["Plane-wave PAW DFT, with waves that fade out about a cutoff of 510 eV and end at 561, the one k-point (¼, ¼, ¼) and 0.01 eV of Gaussian smearing. A learned potential proposed each route, and r²SCAN and HSE06 each relaxed its ends and its elastic band, unless a member's note says otherwise. The other hybrids are single points on HSE06's path, and the other functionals on r²SCAN's. Each member has its own lowest route, so the partner atoms can differ, as well as what the series changes. A route has a start and an end. Each is this route's own local minimum, with the reactants or the products side by side, and their lowest form can lie well under it. Against 10 measured activation energies of H₂'s reaction with dangling bonds and of the H's loss, with zero-point terms, HSE06 was 0.35 eV off on average (16% of their size). That missed our marks, but beat predicting no change between like cases. The others' mean misses were: HISS 0.36 eV (17%), r²SCAN 0.39 eV (18%). At the Si and Ge of a channel, its barriers counted from H₂ in the gas were on average 0.33 eV too low (21%), and its energies to free an H atom 0.48 eV too high (18%). Some of the measured barriers count from H₂ dissolved in the oxide, which could move that first error by 0.1 eV (6%) either way. Those are all in Si, SiGe, SiC or SiO₂, and no other material's, passivant's or step's energy was checked. On amorphous Al₂O₃ on bixbyite In₂O₃(001): The disorder of so small a cell leaves a built-in field of about 0.5 V/nm in the film, in HSE06, which shifts its levels with depth."], "members": [{"member": "one of the stack's own Al–O bonds, at Al123–O179, 2.0 Å into the amorphous Al₂O₃ from interface 2, bixbyite In₂O₃(001) over amorphous Al₂O₃", "note": "In HSE06 and r²SCAN an atom over 5 Å away moves by over 0.4 Å between the ends, so the energies may include a change in the stack itself. In r²SCAN the program warned that an end may lie above its minimum, which would make the barrier from it too low. In r²SCAN the path dips at least 0.05 eV under its start on that side of the top, so the barrier from that dip is higher.", "HSE06": 2.37, "HISS": 2.37, "r²SCAN": 2.42, "r²SCAN+rVV10": 2.32, "RPBE": 3.0}, {"member": "one of the stack's own In–O bonds, at In2–O173, 0.6 Å into the bixbyite In₂O₃ from interface 2, bixbyite In₂O₃(001) over amorphous Al₂O₃", "note": "In r²SCAN the end lies under 0.03 eV below the top, and so is hardly a minimum.", "HSE06": 1.94, "HISS": 1.93, "r²SCAN": 1.92, "r²SCAN+rVV10": 1.8, "RPBE": 2.46}], "agreement": {"margin": 0.05, "all methods": {"on_each_member's_sign": {"agree": 2, "disagree": 0}, "on_each_pair's_order": {"agree": 1, "disagree": 0}}, "HISS against HSE06": {"on_each_member's_sign": {"agree": 2, "disagree": 0}, "on_each_pair's_order": {"agree": 1, "disagree": 0}, "mean_difference": -0.005, "mean_absolute_difference_as_percent_of_the_mean_size": 0.2, "mean_absolute_difference_in_changes_between_members_as_percent_of_their_mean_size": 2.3}, "r²SCAN against HSE06": {"on_each_member's_sign": {"agree": 2, "disagree": 0}, "on_each_pair's_order": {"agree": 1, "disagree": 0}, "mean_difference": 0.015, "mean_absolute_difference_as_percent_of_the_mean_size": 1.6, "mean_absolute_difference_in_changes_between_members_as_percent_of_their_mean_size": 16.3}, "r²SCAN+rVV10 against HSE06": {"on_each_member's_sign": {"agree": 2, "disagree": 0}, "on_each_pair's_order": {"agree": 1, "disagree": 0}, "mean_difference": -0.095, "mean_absolute_difference_as_percent_of_the_mean_size": 4.4, "mean_absolute_difference_in_changes_between_members_as_percent_of_their_mean_size": 20.9}, "RPBE against HSE06": {"on_each_member's_sign": {"agree": 2, "disagree": 0}, "on_each_pair's_order": {"agree": 1, "disagree": 0}, "mean_difference": 0.575, "mean_absolute_difference_as_percent_of_the_mean_size": 26.7, "mean_absolute_difference_in_changes_between_members_as_percent_of_their_mean_size": 25.6}}}]}